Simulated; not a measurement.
{"formula": "NiTeF6", "space_group": "R-3", "property": "magnetic ordering temperature, exchange couplings and magnons", "method": {"name": "r²SCAN+U (U = 2.4 eV on Ni) fit to collinear orders' energies, with a classical Monte Carlo", "program": "The DFT code and UppASD 6.0.2", "known_error": "On oxides and fluorides with a U it was mostly too low, and came within a quarter of the measured ordering temperature for 7 of 9 in our first test but only 1 of 11 in a second, where it gave 0.1 to 2 times the measured one, and it was far too high for a ferromagnetic iodide."}, "notes": ["The couplings are from the energies of collinear orders, with the relaxed crystal held. 18 runs were made, in cells of up to 32 atoms. The k-meshes have 24 to 49 points.", "The magnons are from linear spin-wave theory without anisotropy.", "The Curie–Weiss temperature is much rougher than an ordering temperature, and can have the wrong sign where couplings compete.", "A coupling's neighbours are the number of such pairs that an atom of its first site has, on average.", "With the same couplings, quantum spins S would have mean-field and Curie–Weiss temperatures (S + 1)/S times as large as these classical ones.", "With a U the couplings and magnons may still be too strong. Classical spins order too low, which can hide that in the temperature.", "The values leave out spin–orbit coupling.", "The remaining notes are on the crystal's structure and ground state.", "In our tests on five chlorides and bromides, the gap in r²SCAN with a U was up to 1.5 eV too narrow. We have tested no fluoride, whose gap may be several eV too narrow.", "r²SCAN+U can choose the wrong magnetic order, or give one to a crystal that really has none."], "structure": {"cell": {"a": 5.211, "c": 14.27}, "sites": [["Ni", "3a", 0, 0, 0], ["Te", "3b", 0, 0, 0.5], ["F", "18f", 0.0086, 0.3691, 0.7487]], "relaxed_in": "r²SCAN+U (U = 2.4 eV on Ni)", "starting_structure": "a calculated one from the Alexandria database"}, "values": {"neel_temperature_K": 11, "mean_field_temperature_K": 15, "curie_weiss_temperature_K": -18, "model_keeps_the_order": true, "magnon_bandwidth_meV": 4.7, "fastest_magnon_speed_km_per_s": 2.8, "slowest_magnon_speed_km_per_s": 2.2, "mean_spins_with_what_they_induce_μB": {"Ni": 2.0}, "chief_couplings": [{"pair": "Ni–Ni", "distance_Å": 5.21, "neighbours": 6, "spins": "67% opposed", "J_meV": -0.3}, {"pair": "Ni–Ni", "distance_Å": 5.63, "neighbours": 6, "spins": "33% opposed", "J_meV": 0.07}, {"pair": "Ni–Ni", "distance_Å": 7.67, "neighbours": 6, "spins": "opposed", "J_meV": -0.52}]}, "ground_state": {"method": "r²SCAN+U", "program": "dft", "energy_above_hull_meV_per_atom": 108, "magnetic_order": "antiferromagnetic"}, "notes_on_the_results": {"notes": ["They are fitted to E = −Σ J e·e over pairs of unit vectors, so a positive J favours parallel spins. There are 6 couplings, out to 9.3 Å, which take in those of longer bonds. Of the couplings, 3 are too small to tell from none, and taken as none. The fit misses the energies by 0.00 meV per spin, where those energies span 4.2 meV per spin.", "All of one atom's couplings add up to: Ni +3.87 meV. In such a sum each counts as positive where it favours this order. In the model, parallel spins lie 4.2 meV per spin above this order, with the structure held.", "In the model this order is stable against every small turn, so no spiral, canting or other order lies lower."]}, "run_times": {"this_property": ["r²SCAN+U single point, 16 runs (spin-polarised): from 8 s (16 atoms, 48 k-points) to 27 s (32 atoms, 24 k-points) on 16 vCPUs (AMD EPYC), summing to 3.8 min.", "r²SCAN+U single point, 2 runs (16 atoms, 49 k-points, spin-polarised): 10 to 11 s each on 4 vCPUs (AMD EPYC).", "UppASD, classical Heisenberg Monte Carlo temperature scan with the model's ground state and spin waves (2 spins and 18 couplings per cell, supercells of some thousands of spins): 26 s on 16 vCPUs (AMD EPYC).", "Together these used 70 vCPU-minutes."]}}